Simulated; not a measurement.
{"title": "First ligand exchange, on hydroxylated β-Ga₂O₃(010), with 5.8 terminal OH and 5.8 bridging OH per nm²: SiMe₃(NMe₂) binds at O–H and loses NMe₂ as HNMe₂", "sort": "first ligand exchange", "process": "Steps of this sort occur in an inhibitor's adsorption for area-selective deposition. These molecules and this surface are one of many combinations that were calculated for comparison, and need not be a working process.", "equation": "O–H* + SiMe₃(NMe₂) → O–SiMe₃* + HNMe₂", "notation": "A star marks what is bound to the surface. Me is methyl and NMe₂ is dimethylamido.", "surface": "hydroxylated β-Ga₂O₃(010), with 5.8 terminal OH and 5.8 bridging OH per nm²", "molecules": ["SiMe₃(NMe₂), (dimethylamino)trimethylsilane (DMATMS)", "HNMe₂, dimethylamine"], "series": [{"series": "on several surfaces: SiMe₃(NMe₂) binds at X–H and loses NMe₂ as HNMe₂", "what_changes": "the surface", "here": "hydroxylated β-Ga₂O₃(010), with 5.8 terminal OH and 5.8 bridging OH per nm²"}, {"series": "on hydroxylated β-Ga₂O₃(010), with 5.8 terminal OH and 5.8 bridging OH per nm²: a precursor of Si binds at O–H and loses NMe₂ as HNMe₂", "what_changes": "the rest of the precursor", "here": "SiMe₃(NMe₂)"}], "method": {"slab": "The slab was cut from the bulk crystal, with 6 planes, of which the lowest 2 are held. Water was split on it, at places that were sought with the learned potential PET-MAD and ranked in r²SCAN+rVV10. Its back has the same ending, which is held too. The cell has r²SCAN+rVV10's own lattice constants. For this record DFT relaxed all but the 64 held atoms of the slab's 168 (Ga₄₈H₃₂O₈₈), in a periodic cell of 11.59 by 12.21 Å at 104° (1.37 nm²) that is 30 Å high.", "dft": "Plane-wave PAW DFT in our DFT code, with a cutoff of 540 eV (around which the plane waves fade out), the Γ point alone, Gaussian smearing of 0.01 eV and a dipole correction. Each gas is one molecule in a box, at the same cutoff. Structures were converged on r²SCAN+rVV10's own forces, to 0.03 eV/Å unless a doubt says otherwise, by our optimiser, in which a learned potential only chooses the next point. Each energy is then a single point with a search for lower electronic states, magnetic ones included. The values in HSE06-D3(BJ), rev-vdW-DF2, RPBE and ωB97M-V are such single points on r²SCAN+rVV10's structures, and not those methods' own minima or saddles. RPBE has no dispersion term, so can put a state that dispersion binds, as it does a large adsorbed molecule, far too high.", "search": "Paths were searched with the potential PET-MAD (PET-MAD-S 1.6, learned from r²SCAN without spin), with D3(BJ) added. From 11 choices of reacting atoms it relaxed 336 poses with the bonds half made, tried to climb from 50 of them to saddles, and drove the bonds from 30 other starts, and found 36 paths, repeats included. The choices were of these sorts: at an OH bonded to one Ga, with that group's own hydrogen; at an OH bonded to one Ga, with the proton of a neighbour, an OH bonded to one Ga; at an OH bonded to one Ga, with the proton of a neighbour, an OH bonded to two Ga. A second learned potential made 170 further searches for saddles and relaxed 200 poses of the adsorbed gas. 7 of the lowest paths were then tried in DFT. A path, or another reaction altogether, may exist.", "warnings": "The optimiser's points go through the program's interface for dynamics, which can warn of a trajectory's energy whenever the search jumps to an unrelated structure. A real change of electronic state at a given structure shows against its single point, and is then listed as a doubt."}, "known_errors": ["This sort of step missed our check against measurements. Against 4 measured apparent activation energies, of silanes with silica's OH and of water with Al–CH₃, with zero-point terms added, r²SCAN+rVV10 was off by 0.27 eV on average (31% of their mean size), and too low in 2. On the same structures the error was 0.26 eV (30%) in HSE06-D3(BJ), 0.28 eV (33%) in rev-vdW-DF2, 0.48 eV (56%) in RPBE. Of 5 differences over 0.3 eV between those cases, r²SCAN+rVV10 had the right sign in 3, and was off by 0.45 eV (55%) on average. One reference was measured in supercritical CO₂, and one is our slope through two measured rates. No barrier of a metal precursor, or on a nitride, was checked. As a rough test of energies, one molecule's ligand exchanges in r²SCAN+rVV10 released this share of a whole cycle's measured heat, which includes the film's condensation: 72% for Al₂O₃.", "In 97 random steps of this kind, searched with one potential, a second search with twice the tries found a path more than 0.1 eV lower, or one with no barrier, in 16, where barriers averaged 0.9 eV. Three slower ones hadn't ended, and neither search can find a mechanism that wasn't among its routes.", "On our structures, mostly of non-metals, VASP's single points repeated 133 of r²SCAN+rVV10's barriers to 0.008 eV on average (1% of their mean size), and 159 reaction energies to 0.012 eV (1%). A finer k-mesh moved such values by under 0.01 eV on average (under 1%), and by 0.17 eV at most.", "Energies are electronic ones, extrapolated to no smearing, with no zero-point, thermal or entropy terms and no spin–orbit coupling. They hold for this slab and coverage, and the slab's size wasn't varied for this case."], "reacting_bonds": {"where_the_product's_search_began": "at an OH bonded to one Ga, with that group's own hydrogen", "bonds_to_form": ["H168–N183", "Si169–O154"], "bonds_to_break": ["O154–H168"], "bonds_free_to_break_or_stay": ["Si169–N183"]}, "outcome": "No path for this step was found, so the barrier is unknown. One search ended thus: “The search hadn't ended after 540 DFT calculations.” The product is the lowest that a separate search with the potential found, relaxed by DFT.", "values": [{"quantity": "barrier", "definition": "No path was found.", "eV": null}, {"quantity": "adsorption energy", "definition": "The energy of the adsorbed complex less that of the reactants apart. It's negative where the gas binds, before it reacts. Only places near the reacting sites were searched.", "eV": {"r²SCAN+rVV10": -0.95, "HSE06-D3(BJ)": -0.97, "rev-vdW-DF2": -0.87, "RPBE": 0.11, "ωB97M-V": -0.91}, "agreement": "The slab's 4 methods with dispersion agree on the sign, and span 0.10 eV, or 11% of r²SCAN+rVV10's value. RPBE, without dispersion, has the opposite sign to r²SCAN+rVV10."}, {"quantity": "reaction energy", "definition": "The energy of the products apart less that of the reactants apart. It's negative where the step releases energy.", "eV": {"r²SCAN+rVV10": -0.98, "HSE06-D3(BJ)": -1.03, "rev-vdW-DF2": -0.86, "RPBE": -0.41, "ωB97M-V": -1.01}, "agreement": "The slab's 4 methods with dispersion agree on the sign, and span 0.17 eV, or 17% of r²SCAN+rVV10's value. RPBE, without dispersion, has the same sign as r²SCAN+rVV10."}], "states": {"about": "All of these are r²SCAN+rVV10's, unless a key names another method. An atom's number is its place in the cell, and a bonded neighbour is any atom within about 1.3 times the sum of the covalent radii, which at a saddle can be a mere contact. Energies count from the surface before the step, with any arriving gas far away. Stiff vibrations are the harmonic ones above 1300 cm⁻¹, of the atoms around the reacting bonds alone. A slab's gap and edges are those of the whole thin slab at its k-points, surface states and underside included, so they aren't the material's own. Where a molecule has no bound empty level, its LUMO is a state of its box. The dipole is the whole cell's, and is positive where its positive end is on top.", "in_order": [{"state": "the surface before the step", "is": "a minimum", "lengths_Å": {"O154–H168": 0.96}, "stiff_vibrations_per_cm": [3849], "bonded_neighbours_Å": {"O154": "H168 0.96, Ga126 1.89", "H168": "O154 0.96"}, "bader_charges_e": {"O154": -1.26, "H168": 0.58}, "gap_eV": {"r²SCAN+rVV10": 3.46, "HSE06-D3(BJ)": 4.69}, "band_edges_from_the_vacuum_eV": {"r²SCAN+rVV10": {"highest_filled": -6.92, "lowest_empty": -3.46}, "HSE06-D3(BJ)": {"highest_filled": -7.78, "lowest_empty": -3.09}}, "dipole_e_Å": -0.04}, {"state": "the arriving gas", "is": "a molecule of SiC₅H₁₅N", "lengths_Å": {"Si169–N183": 1.73}, "bonded_neighbours_Å": {"Si169": "N183 1.73, C174 1.87, C170 1.87, C178 1.88", "N183": "C184 1.45, C182 1.45, Si169 1.73"}, "bader_charges_e": {"Si169": 3.02, "N183": -1.51}, "homo_lumo_gap_eV": {"r²SCAN+rVV10": 4.76, "HSE06-D3(BJ)": 5.13}}, {"state": "the adsorbed complex", "is": "a minimum off the path, the lowest that was found with the gas whole, which may lie at another site", "energy_eV": -0.95, "lengths_Å": {"Si169–N183": 1.77, "N183–H168": 1.71, "C184–H168": 2.43}, "stiff_vibrations_per_cm": [2977], "bonded_neighbours_Å": {"H168": "O154 1.00", "Si169": "N183 1.77, C174 1.86, C170 1.86, C178 1.87", "N183": "C182 1.46, C184 1.46, Si169 1.77", "C184": "H188 1.09, H190 1.10, H189 1.10, N183 1.46"}, "bader_charges_e": {"H168": 0.61, "Si169": 3.0, "N183": -1.48, "C184": 0.36, "sum over the atoms from the gas": 0.07}, "gap_eV": {"r²SCAN+rVV10": 2.56, "HSE06-D3(BJ)": 3.6}, "dipole_e_Å": 0.21}, {"state": "the surface after the step", "is": "a minimum", "lengths_Å": {"Si169–O154": 1.66}, "bonded_neighbours_Å": {"O154": "Si169 1.66, Ga126 1.88", "Si169": "O154 1.66, C174 1.86, C170 1.87, C178 1.87"}, "bader_charges_e": {"O154": -1.53, "Si169": 3.04}, "gap_eV": {"r²SCAN+rVV10": 3.43, "HSE06-D3(BJ)": 4.47}, "band_edges_from_the_vacuum_eV": {"r²SCAN+rVV10": {"highest_filled": -6.9, "lowest_empty": -3.48}, "HSE06-D3(BJ)": {"highest_filled": -7.59, "lowest_empty": -3.12}}, "dipole_e_Å": -0.06}, {"state": "the leaving gas", "is": "a molecule of C₂H₇N", "lengths_Å": {"H168–N183": 1.01}, "stiff_vibrations_per_cm": [1477, 3515], "bonded_neighbours_Å": {"H168": "N183 1.01", "N183": "H168 1.01, C182 1.45, C184 1.45"}, "bader_charges_e": {"H168": 0.34, "N183": -1.03}, "homo_lumo_gap_eV": {"r²SCAN+rVV10": 5.14, "HSE06-D3(BJ)": 5.59}}]}, "structures": {"about": "Positions in Å of the reacting groups and the atoms that hold them, with the vacuum along +z. The slab is periodic in its plane, so two bonded atoms may be printed a cell apart. The minima and saddles are r²SCAN+rVV10's.", "the surface before the step": "Ga126 9.01 3.99 15.51; O154 10.33 4.04 16.87; H168 10.03 4.02 17.78", "the surface after the step": "Ga126 9.00 3.99 15.53; O154 10.22 4.05 16.95; Si169 9.86 3.85 18.56; C170 11.10 2.65 19.27; H171 12.12 2.99 19.09; H172 10.98 2.55 20.35; H173 10.98 1.66 18.83; C174 9.96 5.47 19.47; H175 9.81 5.31 20.54; H176 9.20 6.17 19.13; H177 10.93 5.96 19.33; C178 8.11 3.18 18.70; H179 7.40 3.87 18.22; H180 7.81 3.10 19.74; H181 8.00 2.20 18.23"}, "run_times": ["search for the step's paths with the learned potential PET-MAD and D3(BJ), 2 runs (190 atoms): 5,348 to 9,505 s each on 16 vCPUs (AMD EPYC, Intel Xeon).", "first guesses at the step's saddles with the learned potential PET-MAD and D3(BJ), 2 runs (190 atoms): 605 to 628 s each on 16 vCPUs (AMD EPYC).", "searches for saddles and their ends with a learned potential, and not DFT, 6 runs (190 atoms): 42 to 461 s each on one shared H100.", "turning groups about their bonds, with no energies, 2 runs: 3 to 5 s each on 4 vCPUs (Intel Xeon).", "relaxations with a learned potential, and not DFT, 3 runs (180 to 190 atoms): 36 to 56 s each on one shared H100.", "checks of the proposed structures with the learned potential PET-MAD and D3(BJ), 3 runs (190 atoms): 75 to 456 s each on 8 vCPUs (AMD EPYC).", "r²SCAN+rVV10 relaxation in our DFT code, with the learned potential PET-MAD choosing the steps, 13 runs (168 to 190 atoms): 45 to 233 s each on 16 vCPUs (AMD EPYC).", "r²SCAN+rVV10 single point in our DFT code, with a search for lower electronic states, 13 runs (168 to 190 atoms): 86 to 181 s each on 16 vCPUs (AMD EPYC, Intel Xeon).", "r²SCAN+rVV10 relaxation of a molecule in our DFT code, with the learned potential PET-MAD choosing the steps, 3 runs (10 to 22 atoms): 21 to 37 s each on 8 vCPUs (AMD EPYC).", "r²SCAN+rVV10 single point of a molecule in our DFT code, with a search for lower electronic states, 3 runs (10 to 22 atoms): 19 to 52 s each on 8 vCPUs (AMD EPYC).", "r²SCAN+rVV10 search for saddles and their ends in our DFT code, with the learned potential PET-MAD choosing the steps, 2 runs (190 atoms): 14,540 to 17,648 s each on 16 vCPUs (AMD EPYC).", "search for the lowest product with the learned potential PET-MAD and D3(BJ) (190 atoms): 954 s on 16 vCPUs (AMD EPYC).", "rev-vdW-DF2 single point of a molecule in our DFT code, with a search for lower electronic states, 2 runs (10 to 22 atoms): 26 to 30 s each on 8 vCPUs (AMD EPYC).", "RPBE single point of a molecule in our DFT code, with a search for lower electronic states, 2 runs (10 to 22 atoms): 12 to 18 s each on 8 vCPUs (AMD EPYC).", "HSE06-D3(BJ) single point of a molecule in our DFT code, with a search for lower electronic states (22 atoms): 15 s on one H200.", "ωB97M-V single point of a molecule in our DFT code, with a search for lower electronic states (22 atoms): 19 s on one H200.", "HSE06-D3(BJ) single point of a molecule in our DFT code, with a search for lower electronic states (10 atoms): 19 s on 8 vCPUs (AMD EPYC).", "ωB97M-V single point of a molecule in our DFT code, with a search for lower electronic states (10 atoms): 47 s on 8 vCPUs (AMD EPYC).", "rev-vdW-DF2 single point in our DFT code, with a search for lower electronic states, 4 runs (168 to 190 atoms): 61 to 92 s each on 16 vCPUs (AMD EPYC).", "RPBE single point in our DFT code, with a search for lower electronic states, 4 runs (168 to 190 atoms): 51 to 100 s each on 16 vCPUs (AMD EPYC).", "HSE06-D3(BJ) single point in our DFT code, with a search for lower electronic states, 4 runs (168 to 190 atoms): 17 to 21 s each on one H200.", "ωB97M-V single point in our DFT code, with a search for lower electronic states, 4 runs (168 to 190 atoms): 32 to 39 s each on one H200.", "r²SCAN+rVV10 force constants by finite differences in our DFT code, 4 runs (168 to 190 atoms): 423 to 857 s each on 16 vCPUs (AMD EPYC, Intel Xeon).", "r²SCAN+rVV10 force constants by finite differences in our DFT code, 2 runs (10 to 22 atoms): 65 to 278 s each on 8 vCPUs (AMD EPYC)."]}